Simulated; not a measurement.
{"formula": "CaYSn2", "space_group": "Pmc2_1", "property": "orbital make-up of the electronic states", "method": {"name": "r²SCAN, with Löwdin's projections of the states", "program": "our DFT code", "known_error": "In our tests on 61 crystals, our DFT code and VASP agreed within 0.05 eV on a centre and 1 point on a share nine times in ten, but another choice of orbitals often changes a share by 10 to 60% of itself, and typically moves a centre by 0.1 eV, or by 0.3 for an early metal's d and 0.7 for a metal's p."}, "notes": ["Our DFT code projects the states on free atoms' orbitals, made orthogonal by Löwdin's method, and our own script averages over energy, so counts and shares are approximate.", "A shell's centre is the mean energy of the middle 80% of its filled states, over all its element's atoms, and its marks are the means around their 10% and 90% points. Its count includes its share of the bonds, so a formally empty shell has one too.", "Energies are from the Fermi level, and states are counted down to −17 eV. A shell may have gaps between its marks, so its centre is a mean and needn't be a level. Weight in a distant band can pull a mark far out, and the centre too.", "Densities of states are of both spins, and are converged to about 5%, except beside narrow peaks and in dips. Those at the Fermi level are averaged over about 0.1 eV, so beside a steep edge they take in its tail.", "The rest of the states lies in shells that aren't named, such as most elements' outer s, or in no orbital, as between the atoms. Most metals' empty p shells aren't projected on, so their neighbours' counts and shares take in part of that weight.", "The empty d shell of Ca is projected on for the shares, and not for the counts.", "The d shells of Ca and Y are wide enough to take in part of the neighbours' states, so their weight in the filled states and at the Fermi level can be too high.", "These states are calculated without spin–orbit coupling, which would split Sn 5p."], "structure": {"cell": {"a": 4.272, "b": 6.194, "c": 8.657}, "sites": [["Ca", "2a", 0, 0.1227, 0], ["Y", "2b", 0.5, 0.3681, 0.3625], ["Sn", "2a", 0, 0.4118, 0.6356], ["Sn", "2b", 0.5, 0.1123, 0.7245]], "relaxed_in": "r²SCAN", "starting_structure": "a calculated one from the Alexandria database"}, "values": {"filled_shells": {"Y 4d": {"electrons_per_atom": 2.1, "centre_eV": -1.74, "lower_mark_eV": -6.0, "upper_mark_eV": -0.2}, "Sn 5s": {"electrons_per_atom": 1.5, "centre_eV": -7.54, "lower_mark_eV": -9.4, "upper_mark_eV": -4.5}, "Sn 5p": {"electrons_per_atom": 3.2, "centre_eV": -2.32, "lower_mark_eV": -5.2, "upper_mark_eV": -0.8}}, "states_at_the_fermi_level_per_eV_per_atom": 0.64, "mean_states_per_eV_per_atom_in_ranges_from_the_fermi_level": {"−1.5 to 0 eV": 0.49, "−0.3 to 0 eV": 0.69, "0 to 0.3 eV": 0.48, "0 to 1.5 eV": 0.51}, "shares_at_the_fermi_level_percent": {"Y 4d": 43, "Sn 5p": 28, "Ca 3d": 20, "Sn 5s": 2, "the rest": 7}, "states_at_the_fermi_level_per_eV_per_atom_of_its_element": {"Ca 3d": 0.53, "Y 4d": 1.11, "Sn 5s": 0.023, "Sn 5p": 0.36}}, "ground_state": {"method": "r²SCAN", "program": "our DFT code", "energy_above_hull_meV_per_atom": 59, "magnetic_order": "none"}, "notes_on_the_results": {"notes": ["Within 1.5 eV of the Fermi level the density of states, per eV and atom and averaged over about 0.1 eV, is highest (0.73) at −0.10 eV. Within 1.5 eV of the Fermi level it is lowest (0.25) at −0.65 eV."]}, "run_times": {"this_property": ["Our DFT code, r²SCAN single point with density of states, 2 runs (8 atoms, 192 k-points, 1,320-point k-mesh for the density of states): 28 to 55 s each on 16 vCPUs.", "Of these, the runs added for the analysis of the shells (methods run: r²SCAN) used 15 vCPU-minutes.", "Of these, the runs added for the analysis of the Fermi level (methods run: r²SCAN) used 7.5 vCPU-minutes.", "A calculation may also rest on runs that weren't added for it."]}}